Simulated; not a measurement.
{"material": "amorphous SiO₂/largely crystalline HfO₂ with an oxide layer of 75% Ga and 25% Nd", "family": "dipole layers between amorphous silica and largely crystalline hafnia", "design": {"dopant": "Ga", "codopant": "Nd", "share": 25}, "added_cations_1e14_per_cm2": {"Ga": 5.44, "Nd": 1.81}, "method": "Learned potentials made this structure. NEP89 quenched the two films, and PET-MAD relaxed them, and then, with every mass set to 25 u, melted the middle of the stack at 5000 K, held it at 3200 K for 4.5 ps, cooled it to 1400 K in 9 ps and then to 100 K, and relaxed it. r²SCAN in our DFT code at 500 eV (PAW, Γ point, dipole correction) then relaxed it for up to 12 steps, towards 0.12 eV/Å. Atoms tagged 0 stayed where the potentials put them, and those tagged 2 moved as one body. The undoped stacks' and crystalline oxides' values were calculated beforehand in our DFT code, with the same PAW files. A threshold shift is the vacuum step of a blank, which is the same stack with a layer of HfO₂, less this stack's. The learned potential is poor for open 4f shells, so it melted La in place of Nd, and only the DFT relaxation tells the two apart. There Nd is trivalent, with its 4f electrons held in the core, so their levels are left out of the gap.", "check_against_measurements": "This method missed its check: for six elements, differences between mean shifts were 0.32 V off, where 0.25 was allowed and predicting no change gives 0.44. That supports a large change's direction, and not its size. The other quantities are unchecked. No measured shift was compared for Ga. No measured shift was compared for Nd.", "limits": "There is no silicon channel, gate metal or fixed charge, and the layer was put at the interface by hand. The potentials have no explicit long-range electrostatics. PET-MAD's energies favour large dipoles more than r²SCAN's do, so it probably exaggerates differences between layers. The slab's free faces can set its gap. The melt's height is fixed by an assumed volume for each oxide, which the added thickness mostly repeats.", "note": "This is one small glass. Its step scatters from glass to glass by 0.6 to 1.2 V, depending on the layer, so only the mean of many is a prediction. A state's shares are as our DFT code divides it among the atoms, and another division would give other shares.", "caution": "Some of these results are doubtful; see the notes after them.", "zero_of_the_shifts": "The blank only adds HfO₂ to HfO₂, which should shift nothing, yet its vacuum step lies 0.26 ± 0.05 V from that of the stack with no layer, for an unknown cause. So the zero of these shifts is unsure by about that much, and those from the blank were mostly more negative than the measured ones. This layer's mean shift is negative from the blank and positive from the stack with no layer, so the calculation doesn't show which way it moves a threshold.", "threshold_shift_of_all_cells_V": {"mean": -0.177, "standard_error": 0.075, "cells": 128, "mean_from_the_stack_with_no_layer": 0.088}, "r2SCAN": {"vacuum_step_hafnia_less_silica_eV": -1.459, "slab_gap_eV": 4.088, "highest_filled_state_shares": {"O": 0.94, "Si": 0.0, "Hf": 0.05, "Nd": 0.0, "Ga": 0.01}, "lowest_empty_state_shares": {"O": 0.39, "Si": 0.0, "Hf": 0.61, "Nd": 0.0, "Ga": 0.0}, "threshold_shift_V": 0.692, "largest_force_left_eV_per_angstrom": 0.089, "dopants": {"Ga": {"effective_coordination_number": 4.12, "oxygen_bond_angstrom": 1.89, "share_of_its_oxygens_on_Si": 0.43, "share_of_its_oxygens_on_Hf": 0.57}, "Nd": {"effective_coordination_number": 4.81, "oxygen_bond_angstrom": 2.326, "share_of_its_oxygens_on_Si": 0.33, "share_of_its_oxygens_on_Hf": 0.67}}, "Si_O_Si_bridges": 41, "oxygens_on_one_Si": 14, "O_O_bonds": 0}, "structure_from_the_learned_potentials": {"cell_angstrom": [10.5, 10.5, 29.0], "elements": "O Si Si O O Si Si O O Si O O O O O O Si Si O O O O O Si O O O O O Si O O Si Si Si O O O O O Si O Si O O Si O Si O O O O O O Si Si Si O Si O Si O O O O O Si Si Si O O O O O Hf O O O O O Hf O Hf O Hf O O O O Hf O O O O O Hf O Hf Hf O Hf O O Hf Hf O O O O Hf O O Hf O O Hf Hf O Hf Hf O Hf Hf O O O Hf O O O O Hf O Hf O O Hf Hf O O O O O O Nd O Ga Ga O Ga O Nd O O O O Ga O Ga O O O O Ga", "tags": "10001001011011011111001100001111101001110010110010011001110010110010011122221221212122121122222112222121121211221221121211111121211221122211111111111111111111111111", "positions_angstrom": [[0.691, 1.92, 10.624], [0.858, 0.258, 6.61], [0.683, 7.931, 6.262], [0.767, 7.976, 7.892], [7.629, 3.088, 13.232], [5.648, 7.048, 6.517], [1.409, 3.101, 6.675], [4.433, 5.578, 12.792], [6.904, 7.275, 5.464], [4.717, 2.783, 9.906], [0.884, 8.299, 12.14], [8.52, 2.298, 8.137], [5.951, 1.795, 9.454], [6.534, 9.794, 12.044], [2.857, 6.079, 7.982], [5.02, 3.113, 13.911], [4.33, 3.955, 12.689], [6.563, 2.632, 14.346], [10.098, 6.27, 11.381], [2.191, 8.738, 9.909], [10.346, 3.455, 6.417], [1.143, 9.414, 5.728], [5.079, 3.429, 11.348], [0.339, 6.917, 12.703], [4.306, 6.373, 5.861], [8.108, 4.556, 6.916], [7.948, 8.412, 7.549], [8.141, 2.042, 5.664], [8.101, 7.789, 11.087], [7.453, 2.497, 9.372], [7.92, 5.015, 11.542], [1.937, 4.26, 10.244], [4.274, 6.824, 11.746], [8.178, 8.204, 5.928], [6.697, 8.601, 11.007], [1.36, 10.481, 8.133], [1.685, 6.778, 5.734], [3.333, 1.921, 10.031], [6.445, 9.288, 9.554], [1.974, 10.471, 11.908], [8.206, 0.493, 6.218], [6.148, 6.028, 7.665], [8.521, 3.558, 11.985], [6.993, 0.261, 7.313], [2.802, 3.383, 12.664], [2.218, 8.916, 11.514], [1.627, 2.932, 8.262], [8.802, 3.104, 6.741], [10.221, 9.667, 9.97], [5.395, 8.51, 7.246], [6.852, 3.969, 9.167], [10.176, 7.371, 14.109], [3.495, 6.242, 10.461], [9.749, 0.4, 6.732], [2.838, 5.842, 6.388], [1.857, 2.578, 9.798], [8.596, 6.284, 10.774], [5.69, 7.353, 11.25], [6.639, 9.308, 7.981], [1.596, 1.596, 6.042], [0.915, 3.259, 16.26], [2.412, 4.269, 6.102], [3.477, 8.166, 12.223], [8.249, 2.444, 10.781], [9.667, 7.594, 5.739], [8.064, 9.692, 5.223], [3.111, 5.189, 9.339], [0.899, 9.18, 8.983], [7.376, 5.182, 8.233], [8.431, 6.007, 9.171], [9.088, 5.684, 16.107], [4.214, 4.053, 8.97], [4.58, 6.545, 21.966], [4.249, 8.294, 23.776], [3.101, 10.045, 23.35], [7.058, 4.795, 23.73], [0.848, 10.151, 18.002], [9.502, 8.298, 23.774], [7.101, 10.048, 21.771], [0.643, 4.672, 20.156], [0.437, 1.295, 22.244], [0.639, 1.289, 20.124], [5.694, 4.794, 22.252], [10.292, 8.479, 16.431], [3.104, 3.044, 23.348], [1.806, 4.8, 23.726], [5.882, 4.943, 20.221], [7.107, 6.539, 21.769], [6.205, 1.265, 20.124], [7.232, 9.935, 19.665], [4.577, 3.045, 21.957], [4.575, 10.048, 21.966], [9.828, 6.548, 21.961], [1.805, 1.295, 23.716], [9.502, 4.8, 23.777], [2.039, 10.256, 19.68], [0.934, 8.356, 20.052], [8.357, 6.545, 23.354], [5.692, 1.297, 22.255], [9.5, 1.291, 23.772], [8.355, 3.046, 23.359], [5.782, 6.388, 18.015], [1.852, 3.049, 21.764], [1.778, 2.987, 19.641], [8.259, 4.168, 16.886], [7.107, 3.046, 21.772], [5.463, 3.381, 18.259], [9.828, 3.049, 21.968], [9.07, 10.388, 19.089], [9.883, 8.511, 18.502], [9.821, 10.045, 21.956], [7.06, 8.295, 23.722], [0.438, 6.549, 15.976], [1.852, 10.042, 21.763], [1.856, 6.545, 21.764], [9.784, 1.231, 17.716], [1.72, 6.333, 19.573], [4.246, 1.3, 23.776], [7.212, 9.31, 16.382], [3.104, 6.544, 23.352], [6.59, 1.007, 14.402], [6.911, 3.161, 19.612], [7.215, 6.665, 19.502], [6.603, 0.092, 17.859], [1.166, 2.466, 17.723], [3.168, 1.449, 19.531], [0.442, 4.799, 22.249], [8.015, 4.934, 18.806], [1.808, 8.297, 23.721], [6.853, 3.344, 15.751], [2.254, 7.539, 16.008], [8.355, 10.044, 23.352], [7.058, 1.299, 23.731], [2.036, 9.397, 16.404], [5.866, 8.364, 19.901], [4.248, 4.791, 23.771], [0.441, 8.299, 22.246], [5.69, 8.296, 22.252], [5.375, 8.676, 16.532], [3.418, 0.295, 15.885], [3.49, 6.893, 18.951], [9.783, 2.968, 16.295], [1.323, 4.785, 16.347], [3.388, 9.518, 18.33], [4.614, 1.186, 17.646], [7.91, 8.094, 17.782], [7.663, 10.441, 13.279], [1.23, 4.239, 12.187], [8.03, 9.079, 14.51], [4.686, 8.025, 18.113], [2.976, 4.5, 19.129], [2.784, 1.119, 13.87], [0.385, 6.714, 18.142], [1.096, 10.073, 14.757], [8.964, 0.203, 16.315], [8.341, 2.476, 18.392], [0.086, 0.308, 11.384], [9.475, 0.138, 12.854], [9.892, 9.353, 14.701], [1.435, 5.796, 13.073], [10.067, 3.595, 12.398], [1.592, 2.496, 15.06], [8.576, 8.075, 20.074], [4.654, 5.1, 18.728]]}, "structure_after_r2SCAN": {"cell_angstrom": [10.5, 10.5, 29.0], "elements": "O Si Si O O Si Si O O Si O O O O O O Si Si O O O O O Si O O O O O Si O O Si Si Si O O O O O Si O Si O O Si O Si O O O O O O Si Si Si O Si O Si O O O O O Si Si Si O O O O O Hf O O O O O Hf O Hf O Hf O O O O Hf O O O O O Hf O Hf Hf O Hf O O Hf Hf O O O O Hf O O Hf O O Hf Hf O Hf Hf O Hf Hf O O O Hf O O O O Hf O Hf O O Hf Hf O O O O O O Nd O Ga Ga O Ga O Nd O O O O Ga O Ga O O O O Ga", "tags": "10001001011011011111001100001111101001110010110010011001110010110010011122221221212122121122222112222121121211221221121211111121211221122211111111111111111111111111", "positions_angstrom": [[0.749, 1.933, 10.652], [0.858, 0.258, 6.61], [0.683, 7.931, 6.262], [0.767, 7.976, 7.892], [7.657, 3.103, 13.206], [5.648, 7.048, 6.517], [1.409, 3.101, 6.675], [4.475, 5.542, 12.781], [6.904, 7.275, 5.464], [4.749, 2.775, 9.877], [0.931, 8.314, 12.127], [8.52, 2.298, 8.137], [5.99, 1.782, 9.456], [6.61, 9.807, 12.032], [2.857, 6.079, 7.982], [5.057, 3.055, 13.883], [4.368, 3.918, 12.674], [6.611, 2.626, 14.326], [10.154, 6.292, 11.324], [2.207, 8.75, 9.898], [10.346, 3.455, 6.417], [1.143, 9.414, 5.728], [5.107, 3.419, 11.321], [0.404, 6.908, 12.653], [4.306, 6.373, 5.861], [8.108, 4.556, 6.916], [7.948, 8.412, 7.549], [8.141, 2.042, 5.664], [8.147, 7.804, 11.056], [7.475, 2.506, 9.381], [7.965, 5.043, 11.531], [1.997, 4.253, 10.236], [4.324, 6.8, 11.742], [8.178, 8.204, 5.928], [6.736, 8.601, 11.005], [1.36, 10.481, 8.133], [1.685, 6.778, 5.734], [3.37, 1.906, 9.987], [6.447, 9.274, 9.553], [2.058, 10.475, 11.915], [8.206, 0.493, 6.218], [6.148, 6.028, 7.665], [8.561, 3.587, 11.975], [6.993, 0.261, 7.313], [2.845, 3.334, 12.656], [2.271, 8.918, 11.504], [1.627, 2.932, 8.262], [8.802, 3.104, 6.741], [10.237, 9.68, 9.979], [5.395, 8.51, 7.246], [6.852, 3.969, 9.167], [10.246, 7.338, 14.072], [3.582, 6.228, 10.432], [9.749, 0.4, 6.732], [2.838, 5.842, 6.388], [1.9, 2.577, 9.788], [8.64, 6.3, 10.749], [5.746, 7.348, 11.282], [6.639, 9.308, 7.981], [1.596, 1.596, 6.042], [0.919, 3.27, 16.203], [2.412, 4.269, 6.102], [3.512, 8.137, 12.204], [8.295, 2.472, 10.773], [9.667, 7.594, 5.739], [8.064, 9.692, 5.223], [3.154, 5.18, 9.325], [0.899, 9.18, 8.983], [7.376, 5.182, 8.233], [8.445, 6.003, 9.153], [9.152, 5.688, 16.104], [4.244, 4.039, 8.93], [4.602, 6.555, 21.912], [4.272, 8.304, 23.723], [3.124, 10.055, 23.297], [7.081, 4.805, 23.677], [0.887, 10.165, 17.95], [9.525, 8.308, 23.72], [7.124, 10.058, 21.718], [0.67, 4.686, 20.101], [0.46, 1.305, 22.191], [0.653, 1.308, 20.059], [5.716, 4.804, 22.199], [10.33, 8.483, 16.384], [3.126, 3.054, 23.295], [1.829, 4.81, 23.673], [5.882, 4.95, 20.165], [7.13, 6.549, 21.716], [6.21, 1.267, 20.067], [7.257, 9.934, 19.605], [4.6, 3.055, 21.904], [4.598, 10.058, 21.913], [9.851, 6.558, 21.908], [1.827, 1.305, 23.663], [9.524, 4.81, 23.724], [2.052, 10.27, 19.635], [0.952, 8.373, 20.004], [8.38, 6.555, 23.3], [5.715, 1.307, 22.202], [9.522, 1.301, 23.719], [8.378, 3.056, 23.306], [5.805, 6.382, 17.958], [1.874, 3.059, 21.711], [1.801, 3.006, 19.586], [8.284, 4.189, 16.863], [7.13, 3.056, 21.719], [5.468, 3.358, 18.207], [9.85, 3.059, 21.915], [9.101, 10.394, 19.069], [9.903, 8.527, 18.441], [9.844, 10.055, 21.902], [7.083, 8.305, 23.669], [0.497, 6.555, 15.945], [1.874, 10.052, 21.71], [1.879, 6.555, 21.711], [9.814, 1.25, 17.705], [1.74, 6.353, 19.527], [4.269, 1.31, 23.723], [7.216, 9.344, 16.326], [3.126, 6.554, 23.298], [6.693, 1.005, 14.4], [6.919, 3.162, 19.566], [7.228, 6.666, 19.462], [6.622, 0.122, 17.809], [1.21, 2.473, 17.656], [3.184, 1.464, 19.506], [0.465, 4.809, 22.196], [8.032, 4.942, 18.784], [1.831, 8.307, 23.668], [6.886, 3.372, 15.714], [2.312, 7.562, 16.016], [8.378, 10.054, 23.299], [7.08, 1.309, 23.678], [2.115, 9.428, 16.379], [5.885, 8.367, 19.85], [4.271, 4.801, 23.718], [0.464, 8.309, 22.192], [5.712, 8.306, 22.199], [5.386, 8.692, 16.485], [3.464, 0.384, 15.875], [3.511, 6.907, 18.911], [9.793, 2.988, 16.283], [1.373, 4.785, 16.294], [3.428, 9.544, 18.297], [4.633, 1.171, 17.695], [7.916, 8.156, 17.736], [7.746, 10.447, 13.26], [1.284, 4.209, 12.176], [8.099, 9.079, 14.481], [4.707, 8.014, 18.052], [2.996, 4.51, 19.068], [2.75, 1.142, 13.871], [0.414, 6.731, 18.099], [1.168, 10.068, 14.724], [9.012, 0.207, 16.314], [8.37, 2.492, 18.379], [0.157, 0.308, 11.383], [9.554, 0.14, 12.853], [9.961, 9.335, 14.663], [1.524, 5.8, 12.986], [10.102, 3.634, 12.399], [1.505, 2.53, 14.947], [8.601, 8.064, 20.015], [4.673, 5.093, 18.656]]}, "notes_on_the_results": {"known_limit": "Where our DFT code holds a lanthanide's 4f shell in the core, it uses pslibrary's PAW files with an added f projector. That projector was set by agreement with VASP, so a repeat in VASP isn't wholly independent. "}, "run_times": ["melt and quench of 2 cells with the learned potential PET-MAD, 64 runs (164 atoms): 2,640 to 5,559 s each on 4 vCPUs (AMD EPYC, Intel Xeon).", "r²SCAN relaxation in our DFT code, 128 runs (164 atoms): 117 to 1,167 s each on 16 vCPUs (AMD EPYC, Intel Xeon).", "HSE06 single point in our DFT code, 4 runs (164 atoms): 481 to 775 s each on 16 vCPUs (AMD EPYC, Intel Xeon)."]}